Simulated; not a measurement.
{"formula": "BaCuCm2O5", "space_group": "P4/mbm", "property": "relaxed structure and formation energy", "method": {"name": "r²SCAN", "program": "dft", "known_error": "On compounds of Pa to Cm in our tests, with or without rVV10, it missed over 50 measured formation enthalpies by 0.07 to 0.08 eV per atom and 147 volumes by 2.2% on average."}, "notes": ["DFT took every step of the relaxation. No distortion of lower symmetry was looked for, except any that an order of spins or orbitals brings, so the crystal may be unstable against one.", "The values with spin–orbit coupling rest on a further run, with no atom moved and the spins started along c. All the others leave it out. With Pa to Cm we haven't tested the coupling's effect on the formation energy against measurement, and it can differ much between functionals and between programs.", "The hull is built from a list of measured and predicted phases of these elements, in the same method. Most of those were relaxed by a learned potential and then loosely by DFT, which in a few left the potential's cell as it was.", "In our tests the cohesive energies of 22 transition metals missed by 0.4 eV per atom on average, and a compound carries its elements' errors in proportion.", "In our tests the cohesive energies of Th to Cm missed by up to 1 eV per atom.", "The density takes Cm's mass number as 247.", "A label such as O1 counts that element's sites, in the structure's order.", "Nearly all the compounds of Cm from which the hull is built are copies of like elements' compounds, so a missing competing phase is likelier than usual.", "r²SCAN binds monovalent Cu in oxides too weakly against divalent Cu and the metal, by about 0.1 eV for each Cu atom in our test against measurement. So it makes Cu₂O unstable against CuO and Cu, though the real one is stable.", "Curium has no stable isotope, so this crystal is radioactive.", "With spin–orbit coupling a gap in r²SCAN is usually too narrow, so it needn't be nearer the real one than the gap without.", "r²SCAN can choose the wrong magnetic order, or give one to a crystal that really has none."], "caution": "Some of these results are doubtful; see the notes after them.", "structure": {"cell": {"a": 6.664, "c": 5.811}, "sites": [["Ba", "2a", 0, 0, 0], ["Cu", "2d", 0, 0.5, 0], ["Cm", "4h", 0.173, 0.673, 0.5], ["O", "2b", 0, 0, 0.5], ["O", "8k", 0.3597, 0.8597, 0.2429]], "relaxed_in": "r²SCAN", "before_relaxation": {"source": "a guess, made by putting other elements into another crystal's structure, with its cell estimated from like compounds, by learned potentials and a fit to DFT's volumes", "space_group": "P4/mbm", "cell": {"a": 6.669, "c": 5.773}, "sites": [["Ba", "2a", 0, 0, 0], ["Cu", "2d", 0, 0.5, 0], ["Cm", "4h", 0.1732, 0.6732, 0.5], ["O", "2b", 0, 0, 0.5], ["O", "8k", 0.3611, 0.8611, 0.2433]]}}, "values": {"formation_energy_eV_per_atom": -2.795, "energy_above_hull_meV_per_atom": 0, "cohesive_energy_eV_per_atom": 5.87, "band_gap_eV": 1.48, "gap_is_direct": false, "least_direct_gap_eV": 1.53, "density_g_per_cm3": 9.98, "volume_Å3_per_atom": 14.33, "magnetic_order": "antiferromagnetic", "kind_of_order_is_decided_in_this_method": true, "net_moment_μB_per_formula_unit": 0.0, "formation_energy_with_spin_orbit_eV_per_atom": -2.782, "band_gap_with_spin_orbit_eV": 1.19, "dimensions_of_bonding": 3, "is_polar": false, "nearest_neighbours_Å": {"Cu–O": 1.93, "Cm–O": 2.31, "Ba–O": 2.91}, "neighbours": {"Ba": "10 O (2 at 2.91 and 8 at 2.93 Å)", "Cu": "4 O at 1.93 Å [CuO₄ square, angles 86 to 94°]", "Cm": "8 O (2 at 2.31, 2 at 2.47 and 4 at 2.58 Å)", "O1": "4 Cm at 2.47 Å and 2 Ba at 2.91 Å", "O2": "1 Cu at 1.93 Å, 3 Cm (1 at 2.31 and 2 at 2.58 Å) and 2 Ba at 2.93 Å"}, "shortest_distances_of_other_pairs_Å": {"Cm–Cm": 3.26, "Cu–Cm": 3.33, "Ba–Cu": 3.33, "Ba–Cm": 3.81}, "lowest_mixture_of_other_formulas": [{"formula": "Ba2Cu3CmO6", "space_group": "P4/mmm", "share_of_atoms": 0.444, "formation_energy_eV_per_atom": -2.059, "structure_is_by_analogy": true}, {"formula": "Cm2O3", "space_group": "Ia-3", "share_of_atoms": 0.37, "formation_energy_eV_per_atom": -3.499, "structure_is_by_analogy": true}, {"formula": "BaCmO3", "space_group": "Pnma", "share_of_atoms": 0.185, "formation_energy_eV_per_atom": -3.057, "structure_is_by_analogy": true}], "energy_above_that_mixture_meV_per_atom": -18}, "notes_on_the_results": {"notes": ["Through its 10 O, Ba shares faces with 8 Cm, edges with 4 Ba and 4 Cu, and corners with 2 Ba and 8 Cm. Through its 4 O, Cu shares edges with 4 Ba and 4 Cm, and corners with 4 Cm. Through its 8 O, Cm shares faces with 4 Ba and 5 Cm, edges with 2 Cu, and corners with 4 Ba, 2 Cu and 2 Cm.", "The formation energy is relative to bcc Ba, fcc Cu, antiferromagnetic distorted double hcp Cm and O₂ molecules.", "Another structure of this formula, one built by analogy with a form of BaSm₂CuO₅, in space group Pnma, lies 8 meV per atom above the crystal.", "The relaxed crystal is itself among the listed phases, one built by analogy with a form of BaNd₂CuO₅.", "The band gap is indirect, from M to a point near k = (0.3, 0.3, 0.5). The least direct gap lies at a point near k = (0.3, 0.3, 0.5). Here k is in the reciprocal axes of the conventional cell.", "Without a U, the gap in r²SCAN of a compound with moments on an open d shell can be several times too narrow."]}, "run_times": {"relaxation_and_ground_state": ["r²SCAN single point, 21 runs (spin-polarised): from 42 s (18 atoms, 36 k-points, light settings) to 2.3 min (18 atoms, 32 k-points, light settings) on 4 vCPUs (Intel Xeon), summing to 33 min.", "r²SCAN single point, 4 runs (spin-polarised): from 19 s (36 atoms, 18 k-points, light settings) to 36 s (36 atoms, 16 k-points, light settings) on 16 vCPUs (Intel Xeon), summing to 1.9 min.", "r²SCAN relaxation (18 atoms, 36 k-points, spin-polarised, 8 steps): 73 s on 16 vCPUs (Intel Xeon).", "r²SCAN single point with band energies, 3 runs (18 atoms, 144 k-points, spin-polarised): from 45 s (bands at 40 k-points) to 69 s (bands at 73 k-points) on 16 vCPUs (Intel Xeon), summing to 2.7 min.", "r²SCAN single point with band energies (18 atoms, 36 k-points, bands at 15 k-points, spin-polarised): 66 s on 4 vCPUs (Intel Xeon).", "r²SCAN+SOC single point with band energies, 2 runs (18 atoms, 36 k-points): 3.6 min (bands at 15 k-points) and 9.4 min (with a search for the band edges over many further k-points) on 16 vCPUs (Intel Xeon).", "Together these used 7.3 vCPU-hours."]}}